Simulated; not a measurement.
{"reaction": "SiH2(NMe2)2 + H2O → SiH(NMe2)2(OH) + H2", "what": "Exchange of H in bis(dimethylamino)silane with H2O, in the gas", "ligands": {"NMe2": "dimethylamido", "OH": "hydroxo"}, "about": "Each species is calculated as one uncharged molecule in vacuum, in its lowest form found, whatever its form in a real solid, liquid or vapour. Molecules are chosen to fill series, and some have never been made.", "series": ["Exchange of H in SiH2Z2 with H2O, in the gas", "Exchange of H in SiH2(NMe2)2 with a co-reactant, in the gas"], "method": {"program": "The DFT code, in Gaussian basis sets, with all electrons and scalar relativity (X2C).", "structures": "Shapes, conformers and spins were searched with the learned potential OrbMol-v2. The lowest few of each spin were then relaxed in PBE0-D3(BJ), which also gave the harmonic vibrations. That used x2c-TZVPPall on C and H, and the energies' basis on other atoms.", "energies": "Single points on those structures, each with a search for lower electronic states, in x2c-TZVPPall (quadruple zeta from K on) with added diffuse functions, and with no counterpoise correction. Open shells are unrestricted, and so is a singlet where that lowers it. Each species has the spin that is lowest in ωB97M-V, which is the main method. ωB97M(2) is a double hybrid.", "CCSD(T)": "On restricted Hartree–Fock orbitals, in x2c-TZVPPall, plus MP2's change on going to x2c-QZVPPall with added diffuse functions. Hf to Hg instead have cc-pwCVTZ-PP and cc-pwCVQZ-PP, with core potentials. The valence is correlated, with any shells just under it, and the rest is frozen. It isn't extrapolated to a complete basis.", "thermal_terms": "An ideal gas at 1 bar, of rigid rotors with PBE0-D3(BJ)'s unscaled harmonic vibrations. The entropy of modes under about 100 cm⁻¹ is damped by Grimme's formula. Only one conformer counts, so entropies and free energies of floppy molecules are rough. All the methods share these terms, and the spin–orbit shift.", "charges_and_bond_orders": "Intrinsic charges and spin populations come from the DFT code's own form of intrinsic atomic orbitals, and bond orders are Wiberg–Mayer indices in similar orbitals.", "spin_orbit_coupling": "Only degenerate radicals' first-order lowering is counted, from their PBE0 orbitals, or for a free atom from the DFT code's built-in PBE atom."}, "check_against_measurements": "On 30 measured exchange enthalpies (nearly all the mean, per ligand, of replacing all of a centre's halides, methyls or hydrides with HF or water), ωB97M-V is off by a mean of 5 kJ/mol (11%), and passes the marks that were set beforehand. Its changes between like molecules are 19% off, and 58 of the 58 clear ones have the right sign. The other methods' mean errors are PBE0-D3(BJ) 15% on 32, r²SCAN-D4 10% on 32, ωB97M(2) 9.7%, CCSD(T) 7.6%. Cases that the two ωB97M functionals were probably fitted to don't count for those.", "check_of_the_search": "Of 139 random reactions that were searched again, with 2.5 times the effort and other random starts, 0 of 263 species and 2 of 32 saddles came out over 4 kJ/mol lower. The largest fall in a barrier was 41 kJ/mol (13%). The reaction enthalpies moved by a mean of 0.1 kJ/mol (0.04%). That leaves out 1 whose repeat hadn't ended.", "products_less_reactants": {"enthalpy_at_298_K_kJ_per_mol": {"ωB97M-V": -103.8, "PBE0-D3(BJ)": -95.1, "r²SCAN-D4": -108.3, "ωB97M(2)": -102.7, "CCSD(T)": -104.7}, "agreement": "The 5 values agree on its sign. They span 13 kJ/mol, or 13% of ωB97M-V's.", "its_parts_kJ_per_mol": {"ωB97M-V electronic energy": -92.9, "spin–orbit shift": 0.0, "PBE0-D3(BJ) zero-point energy": -13.1, "heating to 298 K": 2.2}, "PBE0-D3(BJ)_entropy_at_298_K_J_per_mol_K": -28, "ωB97M-V_Gibbs_energy_at_1_bar_kJ_per_mol": {"298 K": -96, "500 K": -91, "700 K": -87}, "D3(BJ)_dispersion's_part_of_PBE0's_value_kJ_per_mol": -3.6}, "barrier": {"path": "One step, in the reactant's spin, in which one molecule of the co-reactant binds to the centre, and passes a hydrogen to the leaving ligand's donor atom. No other mechanism was searched, and one may be faster. Any complex of the two reactants isn't calculated here. Where a Lewis acid meets a base such as NH3 or H2O, the barrier from their complex can be higher by 100 kJ/mol or more.", "search": "It's the lowest found in 32 tries with the learned potential OrbMol-v2, refined in PBE0-D3(BJ). Only the potential's own saddle, which lies close by, was followed downhill to both sides.", "check_against_measurements": "This kind of step is unchecked, as the check had no such case. A check on 9 measured activation energies (of β-hydride elimination from alkyls of B, Al and Ga, and of the decay of SiH4, Si2H6 and GeH4) missed its marks, as only 5 gave a saddle in PBE0. With ωB97M-V added for such saddles, 9 of the same cases give one, and ωB97M-V is off by a mean of 10 kJ/mol (6.3%), and most on Si2H6, whose saddle lies under its products. Its changes between like molecules are 83% off, and too few are clear for a verdict.", "from_the_separate_reactants_to_the_saddle_without_tunnelling": {"enthalpy_at_298_K_kJ_per_mol": {"ωB97M-V": 117.8, "PBE0-D3(BJ)": 108.2, "r²SCAN-D4": 103.1, "ωB97M(2)": 121.8, "CCSD(T)": 124.2}, "agreement": "The 5 values agree on its sign. They span 21 kJ/mol, or 18% of ωB97M-V's.", "its_parts_kJ_per_mol": {"ωB97M-V electronic energy": 122.8, "spin–orbit shift": 0.0, "PBE0-D3(BJ) zero-point energy": 1.8, "heating to 298 K": -6.8}, "PBE0-D3(BJ)_entropy_at_298_K_J_per_mol_K": -160, "ωB97M-V_Gibbs_energy_at_1_bar_kJ_per_mol": {"298 K": 165, "500 K": 198, "700 K": 231}, "D3(BJ)_dispersion's_part_of_PBE0's_value_kJ_per_mol": -7.3}, "saddle_in_PBE0-D3(BJ)": {"imaginary_wavenumber_cm⁻¹": 1172, "breaking": [{"bond": "O–H", "length_Å": 1.17, "order": 0.43}, {"bond": "Si–H", "length_Å": 1.748, "order": 0.35}], "forming": [{"bond": "H–H", "length_Å": 1.075, "order": 0.33}, {"bond": "Si–O", "length_Å": 1.877, "order": 0.42}], "moving_hydrogen's_intrinsic_charge_e": 0.31, "centre's_intrinsic_charge_e": 1.2, "atoms_Å": "Si 0.000 0.000 0.000; H -0.741 0.824 -1.352; H 0.615 -0.345 1.315; C 2.606 -0.787 -0.457; N 1.410 -0.170 -0.983; C 1.481 -0.024 -2.415; H 3.491 -0.183 -0.690; H 2.540 -0.891 0.626; H 2.770 -1.786 -0.885; H 2.346 0.587 -2.704; H 0.583 0.458 -2.801; H 1.588 -0.995 -2.917; C -2.435 -1.109 -0.907; N -1.402 -0.987 0.088; C -1.608 -1.898 1.190; H -2.279 -0.397 -1.717; H -3.425 -0.919 -0.473; H -2.457 -2.118 -1.341; H -0.824 -1.780 1.937; H -1.605 -2.943 0.853; H -2.573 -1.712 1.677; O -0.323 1.783 0.490; H -0.619 1.611 -0.629; H 0.491 2.286 0.601"}}, "rates": {"method": "Transition-state theory for this one path, with no tunnelling or recrossing, for a free precursor molecule in 100 Pa of the co-reactant. It's capped where the step or its reverse would outrun the collisions of hard spheres 5 Å across. Where the two bind by over about 90 kJ/mol, most of the precursor can be held as their complex, and reacts more slowly than this. It's the forward rate alone, in the high-pressure limit, so a small molecule at a reactor's pressure can be far slower, and a surface far faster. The rates aren't checked against measurements, and an error of 10 kJ/mol changes one 8-fold at 300 °C. The methods share their entropies, whose error can be tenfold too, and isn't in the spread.", "200 °C": {"log10_of_the_rate_per_s": {"ωB97M-V": -11.4, "PBE0-D3(BJ)": -10.4, "r²SCAN-D4": -9.8, "ωB97M(2)": -11.9, "CCSD(T)": -12.1}, "spread_across_methods_in_powers_of_ten": 2.3, "in_ωB97M-V": {"set_by": "the saddle", "ΔH_kJ_per_mol": 117, "log10_of_the_prefactor_of_exp(−ΔH/RT)_per_s": 1.5}}, "300 °C": {"log10_of_the_rate_per_s": {"ωB97M-V": -9.1, "PBE0-D3(BJ)": -8.2, "r²SCAN-D4": -7.7, "ωB97M(2)": -9.5, "CCSD(T)": -9.7}, "spread_across_methods_in_powers_of_ten": 1.9, "in_ωB97M-V": {"set_by": "the saddle", "ΔH_kJ_per_mol": 117, "log10_of_the_prefactor_of_exp(−ΔH/RT)_per_s": 1.6}}, "400 °C": {"log10_of_the_rate_per_s": {"ωB97M-V": -7.4, "PBE0-D3(BJ)": -6.7, "r²SCAN-D4": -6.3, "ωB97M(2)": -7.8, "CCSD(T)": -7.9}, "spread_across_methods_in_powers_of_ten": 1.6, "in_ωB97M-V": {"set_by": "the saddle", "ΔH_kJ_per_mol": 118, "log10_of_the_prefactor_of_exp(−ΔH/RT)_per_s": 1.7}}}, "species": [{"species": "SiH2(NMe2)2", "name": "bis(dimethylamino)silane", "formula": "C4H14N2Si", "spin": "singlet", "starts_relaxed": {"by the learned potential": 32, "by DFT, until clearly higher": 2}, "in_PBE0-D3(BJ)": {"bonds_to_the_centre": [{"ligand": "H", "count": 2, "distances_Å": {"Si–H": 1.493}, "bond_order": 0.88, "relaxed_force_constant_N_per_m": 268, "ligand's_intrinsic_charge_e": -0.18}, {"ligand": "NMe2", "count": 2, "distances_Å": {"Si–N": 1.713}, "bond_order": 0.87, "relaxed_force_constant_N_per_m": 427, "ligand's_intrinsic_charge_e": -0.35}], "angles_degrees": {"H–Si–H": [109], "H–Si–N": [103, 116], "N–Si–N": [110]}, "centre's_charge_e": {"intrinsic": 1.05, "Bader": 2.95}, "dipole_moment_D": 0.87, "highest_filled_level_eV": -6.24, "orbital_gap_eV": 6.02, "zero_point_energy_kJ_per_mol": 479.2, "entropy_at_298_K_J_per_mol_K": 412, "strongest_harmonic_infrared_bands_[cm⁻¹,km/mol]": [[916, 303], [1028, 189], [2161, 188], [2984, 393], [3022, 185]], "atoms_Å": "Si 0.000 0.000 0.000; H -1.161 -0.906 -0.244; H -0.040 1.107 -1.000; C 2.685 -0.578 0.168; N 1.348 -1.052 -0.088; C 1.298 -2.361 -0.685; H 2.652 0.399 0.652; H 3.223 -1.263 0.835; H 3.275 -0.484 -0.754; H 1.792 -3.102 -0.045; H 0.263 -2.674 -0.826; H 1.795 -2.391 -1.665; C -0.369 2.203 1.655; N 0.015 0.824 1.501; C 0.128 0.107 2.746; H 0.354 2.742 2.279; H -0.408 2.696 0.683; H -1.355 2.310 2.127; H 0.457 -0.917 2.563; H -0.825 0.070 3.291; H 0.866 0.581 3.406"}}, {"species": "H2O", "name": "water", "formula": "H2O", "smiles": "O", "spin": "singlet"}, {"species": "SiH(NMe2)2(OH)", "name": "bis(dimethylamino)(hydroxy)silane", "formula": "C4H14N2OSi", "spin": "singlet", "starts_relaxed": {"by the learned potential": 32, "by DFT, until clearly higher": 3}, "in_PBE0-D3(BJ)": {"bonds_to_the_centre": [{"ligand": "H", "count": 1, "distances_Å": {"Si–H": 1.491}, "bond_order": 0.83, "relaxed_force_constant_N_per_m": 269, "ligand's_intrinsic_charge_e": -0.21}, {"ligand": "NMe2", "count": 2, "distances_Å": {"Si–N": 1.705}, "bond_order": 0.85, "relaxed_force_constant_N_per_m": 451, "ligand's_intrinsic_charge_e": -0.35}, {"ligand": "OH", "count": 1, "distances_Å": {"Si–O": 1.653}, "bond_order": 0.76, "relaxed_force_constant_N_per_m": 440, "ligand's_intrinsic_charge_e": -0.47}], "angles_degrees": {"H–Si–N": [104, 117], "H–Si–O": [108], "N–Si–N": [109], "N–Si–O": [103, 117]}, "centre's_charge_e": {"intrinsic": 1.38, "Bader": 3.08}, "dipole_moment_D": 0.94, "highest_filled_level_eV": -6.27, "orbital_gap_eV": 6.04, "zero_point_energy_kJ_per_mol": 496.5, "entropy_at_298_K_J_per_mol_K": 442, "strongest_harmonic_infrared_bands_[cm⁻¹,km/mol]": [[890, 214], [1031, 205], [2173, 172], [2986, 325], [3023, 190]], "atoms_Å": "Si 0.000 0.000 0.000; H 1.410 -0.092 -0.475; C -1.288 -2.302 -0.759; N -1.182 -0.869 -0.870; C -1.949 -0.323 -1.962; H -0.695 -2.665 0.081; H -2.330 -2.606 -0.594; H -0.938 -2.810 -1.668; H -1.846 0.760 -1.994; H -3.013 -0.560 -1.843; H -1.627 -0.733 -2.929; C -1.115 -0.818 2.383; N 0.071 -0.612 1.591; C 1.299 -0.809 2.316; H -2.007 -0.662 1.775; H -1.160 -0.128 3.236; H -1.152 -1.840 2.783; H 1.389 -0.119 3.166; H 2.157 -0.651 1.661; H 1.364 -1.829 2.715; O -0.490 1.569 -0.183; H 0.166 2.236 0.011"}}, {"species": "H2", "name": "hydrogen", "formula": "H2", "smiles": "[H][H]", "spin": "singlet"}], "run_times": ["search over shapes, conformers and spins, with the learned potential OrbMol-v2, 4 runs (2 to 22 atoms): 10 to 83 s each on 4 vCPUs (AMD EPYC).", "PBE0-D3(BJ) relaxations and vibrations, in the DFT code, 2 runs (21 to 22 atoms): 66 to 78 s each on 8 vCPUs (AMD EPYC).", "single points in four functionals, with PBE0's charges and bond orders, in the DFT code, 3 runs (21 to 24 atoms): 60 to 116 s each on 8 vCPUs (AMD EPYC).", "PBE0-D3(BJ) relaxations and vibrations, in the DFT code, 2 runs (2 to 3 atoms): 3 to 7 s each on 4 vCPUs (AMD EPYC).", "single points in four functionals, with PBE0's charges and bond orders, in the DFT code, 2 runs (2 to 3 atoms): 10 to 13 s each on 4 vCPUs (AMD EPYC).", "CCSD(T) in a triple-zeta basis, and MP2 in a quadruple-zeta one, in the DFT code (21 atoms): 184 s on 16 vCPUs (AMD EPYC).", "CCSD(T) in a triple-zeta basis, and MP2 in a quadruple-zeta one, in the DFT code, 2 runs (2 to 3 atoms): 3 s each on 4 vCPUs (AMD EPYC).", "CCSD(T) in a triple-zeta basis, and MP2 in a quadruple-zeta one, in the DFT code, 2 runs (22 to 24 atoms): 185 to 281 s each on 32 vCPUs (AMD EPYC).", "search for the saddle point, with the learned potential OrbMol-v2 (24 atoms): 355 s on 4 vCPUs (AMD EPYC).", "PBE0-D3(BJ) saddle search and vibrations, in the DFT code (24 atoms): 100 s on 8 vCPUs (AMD EPYC)."]}